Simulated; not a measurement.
{"formula": "RbCu2VS4", "space_group": "Ama2", "property": "doping limits", "method": {"name": "r²SCAN supercells of the charged native defects, at one k-point, corrected for their size, and set against HSE06's band edges", "program": "VASP 6.6.1, with our DFT code for the band edges and the permittivity, and pydefect 0.10.1 for the correction", "known_error": "Where two crystals' limits differed by 0.75 eV or more, the one with the lower value had reached the higher measured carrier density in 26 of 26 p-type pairs, mostly against three oxides, and 36 of 47 n-type ones, and in wide gaps the limits can be too hopeful by 0.7 eV or more."}, "notes": ["The limits are from vacancies of Rb, Cu, V and S; interstitial Rb, Cu, V and S; the antisites S on Rb, S on Cu, S on V, Rb on S, Cu on S, V on S, V on Rb, V on Cu and Cu on V. Net charges are in brackets, with any spin. With its electrons paired, each is taken at its usual charges, or, if it has none, at growing charges of both signs, up to one that is too great for it, and beyond 4 only as far as its ions' full charges lead. Unpaired electrons are tried where one of those states has a level for them. A listed state needn't be the defect's stable one anywhere in the gap, and at a high charge may include carriers that the host traps beside it. The supercell has 64 atoms, and its images lie 12.1 Å apart. There, at one mean-value k-point, away from Γ, VASP relaxed 167 defect structures with PBEsol, and then, with r²SCAN, each defect's best at each charge that it held. A relaxation stops, often at its first step in the second functional, once it is predicted to gain under 4 meV more in the first or 8 meV in the second, and that gain is counted. One that runs out of steps may have up to 50 meV left. The size correction (after Kumagai and Oba) uses a static permittivity of 7.5 to 8.7 by axis.", "A limit is the Fermi level at which the first of these native defects costs nothing, and says nothing of whether a dopant dissolves or is shallow.", "The remaining notes are on the crystal's structure and ground state.", "r²SCAN puts Cu's and Ag's filled d levels too high, so such a compound's gap is typically 0.6 to 1.1 eV too narrow, and can close."], "structure": {"cell": {"a": 7.404, "b": 18.397, "c": 5.391}, "sites": [["Rb", "4b", 0.25, 0.1826, 0], ["Cu", "4a", 0, 0, 0.2629], ["Cu", "4b", 0.25, 0.396, 0.2464], ["V", "4b", 0.25, 0.3934, 0.7468], ["S", "4b", 0.25, 0.2991, 0.5096], ["S", "4b", 0.25, 0.4927, 0.5137], ["S", "8c", 0.0095, 0.3942, 0.9814]], "relaxed_in": "r²SCAN", "starting_structure": "a measured one from the Crystallography Open Database"}, "values": {"host_band_gap_eV": 2.15, "p_type_limit_above_valence_band_eV": null, "n_type_limit_below_conduction_band_eV": -0.08, "growth_for_these_limits": "the best for each doping", "are_only_lower_bounds": true}, "ground_state": {"method": "r²SCAN", "program": "our DFT code", "energy_above_hull_meV_per_atom": 0, "magnetic_order": "none"}, "notes_on_the_results": {"notes": ["Aligned by the mean electrostatic potential, HSE06's valence-band top lies 0.53 eV below r²SCAN's, and its conduction-band bottom 0.34 eV above r²SCAN's, whose gap is 1.28 eV with the supercell's settings. The chemical potentials are bounded by the crystal's competing phases, calculated in our DFT code with r²SCAN at 0 K. Any lower form of its own formula is ignored.", "p-type limit: not settled, since a calculation gave no energy for V on Rb (4+), which might pin first. The structures that did settle put it at −0.54 eV or more, counted from the valence-band top into the gap. Only with the Fermi level at that value would interstitial Cu (+) and V on Cu (2+) cost nothing. This is with chemical potentials, counted from the elements at 0 K, of −2.76 eV for Rb, −0.92 eV for Cu, −3.29 eV for V and 0.00 eV for S, in equilibrium with elemental S and solid Rb₂CuVS₄ from the Materials Project.", "In that growth, with the Fermi level at the valence-band top, the formation energies, in the order in which the donors would pin it, are 0.54 eV for interstitial Cu (+), 1.09 eV for V on Cu (2+), 0.88 eV for V on Cu (+, spin 3/2), 2.67 eV for interstitial V (3+, spin 1), 0.92 eV for S on Cu (+), 2.23 eV for interstitial V (2+, spin 3/2), 2.51 eV for the S vacancy (2+), 5.41 eV for V on S (4+, spin 3/2), 3.03 eV for Rb on S (2+, spin 1/2), 4.56 eV for V on S (3+, spin 2), 1.61 eV for interstitial Rb (+), 3.29 eV for Cu on S (2+, spin 1/2), 1.74 eV for S on Rb (+), 2.01 eV for the S vacancy (+, spin 1/2), 5.00 eV for V on S (2+, spin 1/2), 2.94 eV for S on V (+), 3.64 eV for Rb on S (+), 3.68 eV for Cu on S (+) and 6.52 eV for V on S (+, spin 2). Where a defect costs more at a greater charge, by these energies it never takes that charge with the Fermi level in the gap. Interstitial Cu (+) has 3 S at 2.33 Å and 3 Cu at 2.62 Å.", "n-type limit: −0.08 eV, counted from the conduction-band bottom into the gap, and so inside the band. Only with the Fermi level there would the Cu vacancy (−) cost nothing. By HSE06's edges that is too near the edge to tell whether n-type doping is hindered. This is in the growth that favours n-type doping most, with chemical potentials, counted from the elements at 0 K, of −1.85 eV for Rb, 0.00 eV for Cu, −1.52 eV for V and −1.13 eV for S, in equilibrium with elemental Cu, solid Rb₂CuVS₄ from the Materials Project and solid V₅S₆ (structure by analogy).", "In that growth, with the Fermi level at the conduction-band bottom, the formation energies, in the order in which the acceptors would pin it, are 0.08 eV for the Cu vacancy (−), 0.26 eV for the Rb vacancy (−), 2.68 eV for Cu on V (4−), 2.13 eV for Cu on V (3−, spin 1/2), 4.92 eV for the V vacancy (5−), 4.18 eV for the V vacancy (4−, spin 1/2), 4.30 eV for S on V (3−), 4.01 eV for S on V (2−, spin 1/2), 2.03 eV for S on Rb (−), 2.97 eV for Cu on S (−), 4.63 eV for V on S (−, spin 2) and 5.02 eV for S on V (−). Where a defect costs more at a greater charge, by these energies it never takes that charge with the Fermi level in the gap. Around the Cu vacancy (−), its 4 nearest S (at first 2.28 Å away) move by up to 0.2 Å outwards and 0.1 Å inwards, and its 2 nearest V (at first 2.70 Å away) move about 0.05 Å outwards.", "Interstitial V (5+), interstitial V (4+), S on Rb (3+), S on Rb (2+), S on Cu (3+), S on Cu (2+), S on V (3+), S on V (2+), Rb on S (3+), Cu on S (3+), V on S (5+), V on S (7+), V on S (6+), V on Cu (4+) and V on Cu (3+) are left out, since each doesn't hold that charge here, and takes electrons from the valence band or from distant atoms. The S vacancy (2−), the S vacancy (−), interstitial S (2−), interstitial S (−), S on Rb (3−), S on Rb (2−), S on V (5−), S on V (4−), Rb on S (−), Cu on S (3−), Cu on S (2−), V on S (3−) and V on S (2−) are left out, since each doesn't hold that charge here, and gives electrons to the conduction band or to distant atoms. Whether a defect holds a charge was tested only in PBEsol or r²SCAN, so a state that is left out might be held with the Fermi level between r²SCAN's band edge and HSE06's. The n-type limit lies beyond r²SCAN's own band edge, so such a state could pin the Fermi level sooner. Cu on Rb wasn't calculated, being neutral at the ions' usual charges. But such an added ion may take another charge, so a limit may be too hopeful. One of the runs for V on S (7+) gave no usable energy, so a cheaper form may have been missed. A hole or an electron in a wide orbital that is made of a band's own states is taken to move with that band's edge from r²SCAN to HSE06. The formation energies above include that change, which is 0.53 eV for V on S (4+, spin 3/2) and 0.67 eV for V on S (−, spin 2)."]}, "run_times": {"this_property": ["Our DFT code, r²SCAN single point (16 atoms, 36 k-points): 36 s on 4 vCPUs (Intel Xeon Platinum 8259CL).", "Our DFT code, HSE06 single point with band energies (16 atoms, 48 k-points, bands at 1 k-point): 4.1 min on 16 vCPUs (AMD EPYC).", "Our DFT code, r²SCAN single point with band energies (16 atoms, 48 k-points, bands at 4 k-points): 18 s on 4 vCPUs (AMD EPYC).", "Our DFT code, r²SCAN DFPT Γ-point phonons, permittivity and Born charges with their ground state (16 atoms, 72 k-points, further k-points of its own for the field's response): 4.0 min on 4 vCPUs (AMD EPYC 9R45).", "pydefect, finite-size charge corrections, 210 runs: 2 to 4 s each on 4 vCPUs, summing to 8.3 min.", "Its runs, timed or not, include those on the perfect crystal, and any on an element, but not those behind its hull of competing phases."]}}